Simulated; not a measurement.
{"formula": "Rb3AuSn4", "space_group": "Pmmn", "property": "Mössbauer parameters", "of": {"nucleus": "119Sn"}, "method": {"name": "r²SCAN", "program": "dft", "known_error": "In our tests its isomer shifts missed 27 measured ones by 0.12 mm/s on average, and its splittings were typically a quarter off, and too large for tin(II)."}, "notes": ["The parameters are for atoms at rest. Velocities are for the γ ray of 23.87 keV. The splitting has the sign of eQVzz, for the excited level's tabulated quadrupole moment Q of −132 mb (Stone, IAEA, INDC(NDS)-0833, 2021). A site's number counts its element's sites in the structure's order.", "The isomer shift is against CaSnO₃ or SnO₂, from the density at the nucleus by a straight line that is fitted to the measured shifts of 27 sites. How well it ranks similar crystals hasn't been tested.", "Spin–orbit coupling is left out, which can move the gradients at and beside Au and Sn. In our tests it moved some heavy elements' by next to nothing, and Bi's in Bi₂Se₃ by over half.", "The remaining notes are on the crystal's structure and ground state.", "In an intermetallic compound, boride, carbide or silicide of a transition metal, the gap in r²SCAN can be too wide as well as too narrow."], "structure": {"origin_choice": 2, "cell": {"a": 7.263, "b": 13.219, "c": 6.625}, "sites": [["Rb", "2a", 0.25, 0.25, 0.0577], ["Rb", "4e", 0.25, 0.0075, 0.669], ["Au", "2b", 0.25, 0.75, 0.8137], ["Sn", "4e", 0.25, 0.6328, 0.1658], ["Sn", "4f", 0.5358, 0.25, 0.5394]], "relaxed_in": "r²SCAN", "starting_structure": "a calculated one from the Materials Project"}, "values": {"sites": {"Sn1": {"isomer_shift_mm_per_s": 2.3, "quadrupole_splitting_mm_per_s": -0.54, "Vzz_1e21_V_per_m2": 6.27, "asymmetry": 0.51, "Vzz_axis": "at 43° to its shortest bond (to Au)"}, "Sn2": {"isomer_shift_mm_per_s": 2.34, "quadrupole_splitting_mm_per_s": -0.56, "Vzz_1e21_V_per_m2": 6.73, "asymmetry": 0.1, "Vzz_axis": "along a (towards a neighbouring Sn)"}}, "mean_isomer_shift_mm_per_s": 2.32}, "ground_state": {"method": "r²SCAN", "program": "dft", "energy_above_hull_meV_per_atom": 0, "magnetic_order": "none"}, "notes_on_the_results": {"notes": ["By Löwdin's projections, Sn1's valence shell holds 1.63 s and 2.88 p electrons, of which the p orbital along the axis of Vzz holds 0.92 electrons, and the two across it 0.98 each on average; Sn2's valence shell holds 1.65 s and 2.90 p electrons, of which the p orbital along the axis of Vzz holds 0.89 electrons, and the two across it 1.00 each on average. These counts move charge from anions to cations, so they compare only between sites with like neighbours, and to about 0.03 electron. In our tests an imbalance of under 0.2 electron followed the gradient poorly. In a few test crystals an s electron was worth about +3.6 mm/s of shift, and a p electron −0.4."]}, "run_times": {"this_property": ["r²SCAN single point with electric field gradients (16 atoms, 64 k-points): 40 s on 4 vCPUs (AMD EPYC).", "r²SCAN single point (16 atoms, 64 k-points): 61 s on 4 vCPUs (AMD EPYC).", "Together these used 6.7 vCPU-minutes."]}}